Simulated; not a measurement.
{"formula": "Ba2ZnFeO6", "space_group": "Fm-3m", "property": "relaxed structure and formation energy", "method": {"name": "r²SCAN+U (U = 2.5 eV on Fe)", "program": "dft", "known_error": "On oxides and halides with a U in our tests, it missed measured formation enthalpies by 0.03 eV per atom and volumes by 1% on average. Its competing phases and elements may have used any of our builds. Put on one zero, their energies agreed within 0.13 meV per atom in nine of ten, but about one magnetic run in fifty ended in another state."}, "notes": ["A learned potential took the relaxation's first steps, and DFT finished it. No distortion of lower symmetry was looked for, except any that an order of spins or orbitals brings, so the crystal may be unstable against one.", "The hull is built from a list of measured and predicted phases of these elements, in the same method. Most of those were relaxed by a learned potential and then loosely by DFT, which in a few left the potential's cell as it was.", "The energies of the metals with a U, and of O₂, F₂ and Cl₂, each have a shift that is fitted to measured formation enthalpies.", "The states at the Fermi level are averaged over about 0.1 eV.", "The formation energy is relative to bcc Ba, hcp Zn, Fe's fitted energy and O₂'s fitted energy.", "Our list of phases has no other structure of this formula, so none was compared.", "r²SCAN+U can choose the wrong magnetic order, or give one to a crystal that really has none."], "caution": "Some of these results are doubtful; see the notes after them.", "values": {"formation_energy_eV_per_atom": -1.988, "energy_above_hull_meV_per_atom": 114, "band_gap_eV": 0.0, "states_at_fermi_level_per_eV_per_atom": 0.57, "unenhanced_sommerfeld_coefficient_mJ_per_K2_per_mol_of_atoms": 1.34, "density_g_per_cm3": 6.46, "volume_Å3_per_atom": 12.65, "magnetic_order": "ferromagnetic", "kind_of_order_is_decided_in_this_method": true, "net_moment_μB_per_formula_unit": 4.01, "dimensions_of_bonding": 3, "is_polar": false, "nearest_neighbours_Å": {"Fe–O": 1.88, "Zn–O": 2.1, "Ba–O": 2.82}, "neighbours": {"Ba": "12 O at 2.82 Å [BaO₁₂ cuboctahedron]", "Zn": "6 O at 2.10 Å [ZnO₆ octahedron]", "Fe": "6 O at 1.88 Å [FeO₆ octahedron]", "O": "1 Fe at 1.88 Å, 1 Zn at 2.10 Å (Fe–O–Zn 180°) and 4 Ba at 2.82 Å"}, "shortest_distances_of_other_pairs_Å": {"Ba–Zn": 3.45, "Ba–Fe": 3.45, "Ba–Ba": 3.98, "Zn–Fe": 3.98}, "lowest_mixture_of_other_formulas": [{"formula": "BaFeO3", "space_group": "R3m", "share_of_atoms": 0.5, "formation_energy_eV_per_atom": -2.208}, {"formula": "BaO2", "space_group": "I4/mmm", "share_of_atoms": 0.3, "formation_energy_eV_per_atom": -2.186, "structure_is_from": "the Materials Project"}, {"formula": "ZnO", "space_group": "P6_3mc", "share_of_atoms": 0.2, "formation_energy_eV_per_atom": -1.71, "structure_is_from": "the Materials Project"}], "energy_above_that_mixture_meV_per_atom": 114}, "structure": {"cell": {"a": 7.969}, "sites": [["Ba", "8c", 0.25, 0.25, 0.25], ["Zn", "4a", 0, 0, 0], ["Fe", "4b", 0.5, 0.5, 0.5], ["O", "24e", 0.2637, 0, 0]], "relaxed_in": "r²SCAN+U (U = 2.5 eV on Fe)", "before_relaxation": {"source": "a calculated one from the Alexandria database", "space_group": "Fm-3m", "cell": {"a": 8.133}, "sites": [["Ba", "8c", 0.25, 0.25, 0.25], ["Zn", "4a", 0, 0, 0], ["Fe", "4b", 0.5, 0.5, 0.5], ["O", "24e", 0.2585, 0, 0]]}}, "notes_on_the_results": {"notes": ["Through its 12 O, Ba shares faces with 6 Ba, 4 Zn and 4 Fe, and corners with 12 Ba. Through its 6 O, Zn shares faces with 8 Ba, and corners with 6 Fe. Through its 6 O, Fe shares faces with 8 Ba, and corners with 6 Zn.", "The Fe ions lie on a symmetry axis and, by a rough count from the net moment, may have their d level partly filled. Uniform strains that split it led to no clearly lower state, but no run started from a Jahn–Teller distortion that alternates from ion to ion. So r²SCAN+U could have missed a gap that needs such a distortion, or an order of the orbitals or charges.", "Occupations of the d shells' natural orbitals, out of 1 for each spin, with U = 2.5 eV on Fe: Fe, majority 1.00 × 3, 0.69 × 2 and minority 0.42 × 2, 0.23 × 3.", "The electrons with a U may settle in several states, and this is the lowest that a search found in this cell.", "The crystal comes out as a metal with its U, which suits insulators: a U favours moments, and an order of charges or orbitals that would open a gap can be missed."]}, "run_times": {"relaxation_and_ground_state": ["The learned potential PET-OMat, first guess at the structure, which DFT may not use (10 atoms): 9 s on 4 vCPUs (AMD EPYC).", "r²SCAN+U single point, 27 runs (spin-polarised): from 5 s (10 atoms, 4×4×4 k-mesh) to 17 s (20 atoms, 108 k-points, light settings) on 4 vCPUs, summing to 4.3 min.", "r²SCAN+U single point, 3 runs (spin-polarised): from 13 s (40 atoms, 64 k-points, light settings) to 27 s (40 atoms, 196 k-points) on 16 vCPUs (AMD EPYC), summing to 58 s.", "r²SCAN+U search for the lowest filling of the orbitals, 2 runs (10 atoms, 3×3×3 k-mesh, spin-polarised, light settings): 5 to 18 s each on 4 vCPUs (AMD EPYC).", "r²SCAN+U relaxation, 3 runs (spin-polarised): from 12 s (10 atoms, 7×7×7 k-mesh, 5 steps) to 20 s (40 atoms, 100 k-points, 4 steps) on 16 vCPUs (AMD EPYC), summing to 49 s.", "r²SCAN+U single point (10 atoms, 5×5×5 k-mesh, light settings): 5 s on 4 vCPUs (AMD EPYC).", "r²SCAN+U single point with band energies (10 atoms, 9×9×9 k-mesh, bands at 72 k-points, spin-polarised): 13 s on 16 vCPUs (AMD EPYC).", "r²SCAN+U single point with band energies (10 atoms, 9×9×9 k-mesh, bands at 18 k-points, spin-polarised): 22 s on 4 vCPUs (AMD EPYC).", "Together these used 53 vCPU-minutes."]}}